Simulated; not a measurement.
{"formula": "Cr3CoB3", "space_group": "Cmcm", "property": "altermagnetism and spin splitting", "method": {"name": "r²SCAN", "program": "dft", "known_error": "Its classing of a given order agreed with a second analysis for all 137 antiferromagnets in our tests, so it is as sure as the calculated order and structure."}, "notes": ["The remaining notes are on the crystal's structure and ground state.", "r²SCAN puts the magnetic metals Cr, Fe and Co too low in energy beside many of their compounds, so one that has been made can seem unstable, most of all where that element is among its competing phases.", "r²SCAN can give a metal moments that are too large, or that the real one lacks, and can choose the wrong order."], "caution": "Some of these results are doubtful; see the notes after them.", "structure": {"cell": {"a": 2.973, "b": 7.964, "c": 10.256}, "sites": [["Cr", "4c", 0, 0.0027, 0.25], ["Cr", "8f", 0, 0.2912, 0.1105], ["Co", "4a", 0, 0, 0], ["B", "4c", 0, 0.7144, 0.25], ["B", "8f", 0, 0.4089, 0.6065]], "relaxed_in": "r²SCAN", "starting_structure": "a guess, made by putting other elements into another crystal's structure, and relaxing or resizing it with learned potentials"}, "values": {"is_altermagnet": false, "largest_spin_moment_within_a_sphere_μB": 1.22, "best_other_order_less_best_altermagnet_meV_per_magnetic_atom": null}, "ground_state": {"method": "r²SCAN", "program": "dft", "energy_above_hull_meV_per_atom": 53, "magnetic_order": "antiferromagnetic"}, "notes_on_the_results": {"notes": ["In the calculated order, spins are opposed in all of the Cr1–Cr2 pairs at 2.66 Å and in all at 2.71 Å. An element's sites are numbered as they come in the structure. The real crystal's pattern can be another.", "It isn't an altermagnet, since an inversion takes one spin's atoms to the other's, which makes the two spins' bands the same at every k-point. Of the orders that were searched, the best altermagnet lies within 4 meV per Cr of it, which is too close to rank. That compares the best order of each sort on the structure and k-points of the search's rougher runs, and so leaves out what each gains by relaxing. The two oppose about the same shares of the near pairs of spins, so a list of orders by those shares may show them as one."]}}